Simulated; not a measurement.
{"formula": "Cs2Au2Se3", "space_group": "C2/c", "property": "refractive index and optical absorption", "method": {"name": "r²SCAN+rVV10 by independent particles, moved to HSE06's gap, without excitons, local fields, phonons or spin–orbit coupling", "program": "dft", "known_error": "In our tests on 54 crystals with direct gaps over 1.2 eV, it missed the refractive index measured below the gap by 3% on average, while Abbe numbers were about a quarter too high, and absorption near the edge was often only half the measured."}, "notes": ["Local fields, which are strong in a molecule or a molecular ion, would lower the index most along its bonds, and can halve the birefringence. If p, d or f levels of Au form a band edge, spin–orbit coupling mixes them, which can brighten a weak or forbidden transition, though not one that parity forbids, and can shrink the spread between polarisations.", "The onsets share the error of HSE06's gap. In our tests on 150 semiconductors to which it gave 1 to 4 eV, HSE06 missed the measured gap by 0.3 eV on average, and was up to about 1 eV too narrow in ionic ones.", "Coordinates of k are in the reciprocal axes of the conventional cell.", "The remaining notes are on the crystal's structure and ground state.", "The gap in r²SCAN+rVV10 is typically 20 to 30% too narrow, by our tests."], "values": {"refractive_index_at_long_wavelengths": 2.39, "electronic_permittivity": 5.73, "refractive_index_at_589_nm": 2.68, "refractive_index_at_589_nm_by_polarisation": {"along b": 2.5, "at 22° from c": 2.62, "at 22° from a": 2.9}, "birefringence_at_long_wavelengths": 0.225, "birefringence_at_589_nm": 0.396, "abbe_number": null, "onset_of_direct_absorption_at_1_per_μm_eV": 2.4, "onset_above_band_gap_eV": 0.27, "onset_of_direct_absorption_at_10_per_μm_eV": 2.72, "direct_absorption_at_589_nm_per_μm": 0, "efficiency_of_an_ideal_solar_cell_0.5_μm_thick_by_direct_absorption_percent": 14.4}, "structure": {"cell": {"a": 9.66, "b": 13.333, "c": 7.178, "beta": 89.56}, "sites": [["Cs", "8f", 0.2282, 0.3929, 0.1353], ["Au", "8f", 0.0664, 0.2021, 0.4566], ["Se", "4e", 0, 0.0675, 0.25], ["Se", "8f", 0.1107, 0.3413, 0.6654]], "relaxed_in": "r²SCAN+rVV10", "starting_structure": "a measured one from the Crystallography Open Database"}, "ground_state": {"method": "r²SCAN+rVV10", "program": "dft", "energy_above_hull_meV_per_atom": 10, "magnetic_order": "none"}, "notes_on_the_results": {"notes": ["Every transition is moved up by 0.54 eV, which makes the least direct gap 2.15 eV, as in HSE06. That is also its band gap, to within 0.02 eV.", "The transition across r²SCAN+rVV10's least direct gap, at a point near k = (0.52, 0.02, −0.47), is forbidden or nearly so: its Kane energy 2|p|²/m is under 0.01 eV. The first transition at that point whose mean Kane energy is 1 eV or more lies 0.82 eV higher.", "Some polarisation reaches 1 per μm at 2.27 eV, and at 2.51 eV all of them do, a spread of 0.24 eV. The first polarisation lies along b and the last at 39° from a, 90° apart.", "Up to 9 eV, the mean ε₂, smoothed, has peaks of 5.1 at 3.0 eV, 4.8 at 4.0 eV and 7.8 at 5.5 eV.", "The mean index rises by 0.3843 from 656 to 486 nm, for an Abbe number of 4.4, which doesn't count, since the crystal absorbs at or near those wavelengths.", "Sunlight (AM1.5G) offers 11.8 mA/cm² above the band gap of 2.14 eV, of which a film 500 nm thick on a mirror, with no reflection at its front, absorbs 8.5. With only the radiative loss of a perfect absorber with that gap, a film's efficiency would be 14.4%."]}, "run_times": {"this_property": ["HSE06 single point with band energies (14 atoms, 24 k-points, bands at 6 k-points): 49 s on 16 vCPUs (AMD EPYC).", "r²SCAN+rVV10 single point with independent-particle optics, 2 runs (14 atoms, 36 k-points): 1.7 min (1 k-point for the optics, 28 empty bands) and 52 min (80 empty bands) on 4 vCPUs (AMD EPYC).", "Together these used 3.8 vCPU-hours."]}}